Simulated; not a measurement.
{"material": "amorphous SiO₂/largely crystalline HfO₂ with an oxide layer of 75% P and 25% Ba", "family": "dipole layers between amorphous silica and largely crystalline hafnia", "design": {"dopant": "P", "codopant": "Ba", "share": 25}, "added_cations_1e14_per_cm2": {"Ba": 1.81, "P": 5.44}, "method": "Learned potentials made this structure. NEP89 quenched the two films, and PET-MAD relaxed them, and then, with every mass set to 25 u, melted the middle of the stack at 5000 K, held it at 3200 K for 4.5 ps, cooled it to 1400 K in 9 ps and then to 100 K, and relaxed it. r²SCAN at 500 eV (PAW, Γ point, dipole correction) then relaxed it for up to 12 steps, towards 0.12 eV/Å. Atoms tagged 0 stayed where the potentials put them, and those tagged 2 moved as one body. The undoped stacks' and crystalline oxides' values were calculated beforehand in the DFT code, with the same PAW files. A threshold shift is the vacuum step of a blank, which is the same stack with a layer of HfO₂, less this stack's. In trials with P alone, no chain of bonds joined the silica to the hafnia in 3 of 16 cells. The shift of such a cell is that of two separate faces with the oxide between them, and not of a bonded gate stack.", "check_against_measurements": "This method missed its check: for six elements, differences between mean shifts were 0.32 V off, where 0.25 was allowed and predicting no change gives 0.44. That supports a large change's direction, and not its size. The other quantities are unchecked. No measured shift was compared for Ba. No measured shift was compared for P.", "limits": "There is no silicon channel, gate metal or fixed charge, and the layer was put at the interface by hand. The potentials have no explicit long-range electrostatics. PET-MAD's energies favour large dipoles more than r²SCAN's do, so it probably exaggerates differences between layers. The slab's free faces can set its gap. The melt's height is fixed by an assumed volume for each oxide, which the added thickness mostly repeats.", "note": "This is one small glass. Its step scatters from glass to glass by 0.6 to 1.2 V, depending on the layer, so only the mean of many is a prediction. A state's shares are as the DFT code divides it among the atoms, and another division would give other shares.", "zero_of_the_shifts": "The blank only adds HfO₂ to HfO₂, which should shift nothing, yet its vacuum step lies 0.26 ± 0.05 V from that of the stack with no layer, for an unknown cause. So the zero of these shifts is unsure by about that much, and those from the blank were mostly more negative than the measured ones.", "threshold_shift_of_all_cells_V": {"mean": -0.817, "standard_error": 0.097, "cells": 127, "mean_from_the_stack_with_no_layer": -0.553}, "r2SCAN": {"vacuum_step_hafnia_less_silica_eV": -1.166, "slab_gap_eV": 3.836, "highest_filled_state_shares": {"O": 0.95, "Si": 0.01, "Hf": 0.0, "P": 0.04, "Ba": 0.0}, "lowest_empty_state_shares": {"O": 0.44, "Si": 0.0, "Hf": 0.55, "P": 0.0, "Ba": 0.01}, "threshold_shift_V": -0.509, "largest_force_left_eV_per_angstrom": 0.112, "dopants": {"Ba": {"effective_coordination_number": 5.99, "oxygen_bond_angstrom": 2.741, "share_of_its_oxygens_on_Si": 0.33, "share_of_its_oxygens_on_Hf": 0.42}, "P": {"effective_coordination_number": 3.87, "oxygen_bond_angstrom": 1.536, "share_of_its_oxygens_on_Si": 0.3, "share_of_its_oxygens_on_Hf": 0.48}}, "Si_O_Si_bridges": 44, "oxygens_on_one_Si": 8, "O_O_bonds": 0}, "structure_from_the_learned_potentials": {"cell_angstrom": [10.5, 10.5, 30.0], "elements": "O O O Si O O O Si Si Si O O O O Si O O O O O O O O O O Si Si O O O Si Si O Si O O Si O O O Si Si Si O Si O O Si O O O O O O O O Si O Si O O Si Si O Si O Si Si O Si O O O Hf O O Hf O O Hf O O O Hf O O Hf Hf Hf O O Hf Hf O O O Hf Hf O O O O O O O Hf O Hf Hf Hf O O O O O O O Hf O O Hf O O Hf O Hf O O O Hf Hf O Hf O O O O O O O O Hf Hf O O O O O O P P O O O O P O P O O P Ba O O O Ba O O P", "tags": "1001110110101101100000101001101011100010000010100111001000101100001101112212211111121222211122112122221221111212122211112211211111112121122221211111111111111111111111111", "positions_angstrom": [[6.763, 9.297, 12.17], [8.244, 7.063, 5.068], [1.873, 1.411, 6.888], [4.098, 6.385, 13.471], [2.593, 6.4, 12.818], [2.376, 6.206, 10.075], [1.326, 9.439, 7.157], [7.522, 6.578, 10.723], [0.086, 3.043, 9.331], [7.905, 9.722, 8.364], [3.972, 3.444, 16.47], [9.821, 8.393, 6.347], [7.427, 5.845, 9.292], [0.08, 1.391, 13.046], [4.308, 3.884, 6.277], [9.167, 10.352, 11.489], [4.086, 3.793, 10.609], [9.495, 9.501, 8.693], [7.973, 9.884, 5.153], [5.726, 4.216, 5.553], [7.394, 2.097, 5.421], [3.8, 10.243, 7.382], [5.525, 2.762, 12.578], [7.485, 3.846, 7.47], [8.217, 5.547, 11.778], [7.238, 3.66, 5.857], [0.405, 1.994, 6.637], [10.086, 2.216, 10.655], [6.932, 1.956, 14.987], [1.698, 5.361, 7.624], [5.452, 8.37, 11.936], [2.68, 9.256, 8.004], [1.731, 3.364, 9.322], [2.563, 9.427, 11.113], [2.933, 3.589, 13.102], [7.784, 0.582, 7.483], [1.443, 4.853, 6.093], [3.001, 4.612, 5.582], [4.931, 5.217, 12.771], [8.394, 4.509, 5.079], [8.338, 4.94, 8.328], [3.43, 1.327, 7.277], [1.965, 6.646, 8.563], [0.536, 7.417, 8.62], [7.967, 9.369, 11.085], [4.382, 4.26, 7.881], [9.546, 4.296, 9.244], [0.031, 8.687, 7.749], [7.431, 8.528, 7.325], [2.381, 9.764, 9.545], [4.15, 9.119, 11.307], [8.5, 7.881, 10.749], [0.649, 3.451, 6.0], [0.347, 5.81, 5.29], [6.016, 7.128, 11.033], [4.195, 2.248, 6.19], [9.213, 5.822, 5.605], [9.158, 5.789, 7.232], [4.241, 3.783, 12.269], [9.852, 1.128, 5.757], [4.899, 7.774, 13.337], [9.434, 1.409, 11.875], [8.248, 0.815, 5.929], [3.086, 7.684, 7.944], [8.273, 8.459, 5.91], [10.147, 2.132, 8.032], [1.658, 6.63, 11.488], [3.452, 3.437, 9.165], [3.798, 1.894, 8.749], [6.592, 1.85, 13.293], [1.532, 8.238, 11.455], [9.668, 6.677, 13.594], [9.236, 1.047, 22.656], [5.313, 9.883, 23.357], [4.868, 5.98, 20.95], [4.039, 2.741, 24.554], [5.512, 6.204, 23.044], [8.44, 8.875, 19.321], [9.429, 8.006, 22.216], [3.137, 4.707, 20.689], [1.192, 8.767, 18.169], [10.251, 6.363, 20.741], [1.592, 4.89, 19.056], [2.932, 7.766, 24.3], [7.879, 7.493, 16.908], [1.144, 4.417, 22.861], [5.406, 2.671, 23.014], [7.866, 1.004, 24.192], [0.475, 6.413, 22.844], [4.81, 0.918, 16.065], [6.837, 9.998, 15.969], [6.158, 0.725, 20.277], [2.692, 4.42, 24.163], [3.493, 9.721, 24.749], [8.948, 3.788, 22.298], [7.226, 6.894, 21.951], [0.074, 2.615, 23.121], [1.548, 2.808, 18.876], [6.112, 8.152, 23.846], [6.961, 5.991, 24.541], [3.898, 4.324, 22.518], [6.427, 4.389, 22.637], [4.365, 8.071, 16.914], [8.826, 9.525, 24.154], [1.238, 8.362, 23.391], [1.199, 6.801, 19.352], [8.004, 1.726, 20.352], [0.46, 9.409, 16.368], [7.508, 3.616, 20.847], [8.087, 7.626, 23.715], [2.758, 1.12, 18.295], [9.235, 2.674, 24.673], [7.23, 0.392, 18.558], [1.561, 2.75, 24.726], [1.663, 6.175, 24.605], [1.216, 0.758, 23.185], [1.334, 2.823, 16.74], [8.395, 7.01, 20.251], [2.384, 10.09, 16.293], [2.083, 6.316, 21.247], [10.324, 9.854, 22.592], [3.966, 7.794, 22.642], [10.485, 10.136, 20.66], [2.842, 1.654, 16.238], [6.25, 0.061, 24.932], [4.808, 7.904, 20.471], [5.773, 9.516, 21.347], [6.343, 7.511, 19.267], [4.854, 5.663, 17.282], [3.114, 9.543, 18.112], [9.305, 0.361, 19.255], [2.166, 2.935, 20.754], [7.998, 4.317, 24.039], [3.081, 7.977, 19.502], [6.529, 0.942, 22.627], [9.192, 5.339, 16.349], [7.908, 5.087, 19.724], [6.76, 2.756, 24.522], [9.391, 6.05, 24.051], [3.916, 0.944, 22.678], [4.117, 6.032, 24.563], [6.855, 8.959, 17.965], [2.792, 1.14, 24.325], [5.635, 2.615, 20.852], [7.99, 1.859, 12.506], [3.864, 6.254, 15.097], [3.984, 3.948, 18.908], [9.732, 0.12, 17.25], [2.061, 0.108, 12.166], [4.78, 4.064, 17.611], [1.267, 0.478, 13.476], [10.227, 2.185, 19.037], [0.692, 9.805, 14.244], [2.171, 1.338, 14.333], [0.27, 5.801, 11.541], [3.818, 6.669, 16.621], [2.404, 6.468, 17.062], [9.225, 6.745, 16.889], [9.765, 6.723, 18.361], [5.792, 0.43, 13.759], [6.066, 0.598, 15.307], [8.564, 3.005, 16.999], [9.762, 4.166, 13.165], [7.155, 9.887, 9.757], [5.0, 9.837, 18.955], [1.228, 4.729, 14.817], [10.236, 7.586, 16.072], [6.178, 3.565, 17.746], [9.568, 5.56, 12.632]]}, "structure_after_r2SCAN": {"cell_angstrom": [10.5, 10.5, 30.0], "elements": "O O O Si O O O Si Si Si O O O O Si O O O O O O O O O O Si Si O O O Si Si O Si O O Si O O O Si Si Si O Si O O Si O O O O O O O O Si O Si O O Si Si O Si O Si Si O Si O O O Hf O O Hf O O Hf O O O Hf O O Hf Hf Hf O O Hf Hf O O O Hf Hf O O O O O O O Hf O Hf Hf Hf O O O O O O O Hf O O Hf O O Hf O Hf O O O Hf Hf O Hf O O O O O O O O Hf Hf O O O O O O P P O O O O P O P O O P Ba O O O Ba O O P", "tags": "1001110110101101100000101001101011100010000010100111001000101100001101112212211111121222211122112122221221111212122211112211211111112121122221211111111111111111111111111", "positions_angstrom": [[6.784, 9.224, 12.162], [8.244, 7.063, 5.068], [1.873, 1.411, 6.888], [4.118, 6.301, 13.389], [2.609, 6.326, 12.763], [2.348, 6.181, 10.067], [1.326, 9.439, 7.157], [7.492, 6.54, 10.687], [0.094, 3.043, 9.327], [7.905, 9.722, 8.364], [4.327, 3.222, 16.182], [9.821, 8.393, 6.347], [7.388, 5.84, 9.244], [0.077, 1.338, 13.034], [4.308, 3.884, 6.277], [9.191, 10.293, 11.46], [4.138, 3.779, 10.559], [9.495, 9.501, 8.693], [7.973, 9.884, 5.153], [5.726, 4.216, 5.553], [7.394, 2.097, 5.421], [3.8, 10.243, 7.382], [5.561, 2.7, 12.551], [7.485, 3.846, 7.47], [8.182, 5.461, 11.689], [7.238, 3.66, 5.857], [0.405, 1.994, 6.637], [10.115, 2.19, 10.642], [7.058, 1.81, 14.915], [1.698, 5.361, 7.624], [5.454, 8.329, 11.921], [2.68, 9.256, 8.004], [1.738, 3.371, 9.31], [2.583, 9.41, 11.087], [2.979, 3.514, 13.002], [7.784, 0.582, 7.483], [1.443, 4.853, 6.093], [3.001, 4.612, 5.582], [4.978, 5.159, 12.686], [8.394, 4.509, 5.079], [8.338, 4.94, 8.328], [3.43, 1.327, 7.277], [1.965, 6.646, 8.563], [0.536, 7.417, 8.62], [7.976, 9.317, 11.072], [4.382, 4.26, 7.881], [9.548, 4.294, 9.243], [0.031, 8.687, 7.749], [7.431, 8.528, 7.325], [2.381, 9.758, 9.532], [4.165, 9.102, 11.295], [8.486, 7.828, 10.71], [0.649, 3.451, 6.0], [0.347, 5.81, 5.29], [5.989, 7.099, 10.991], [4.195, 2.248, 6.19], [9.213, 5.822, 5.605], [9.158, 5.789, 7.232], [4.3, 3.725, 12.202], [9.852, 1.128, 5.757], [4.892, 7.709, 13.307], [9.452, 1.353, 11.834], [8.248, 0.815, 5.929], [3.086, 7.684, 7.944], [8.273, 8.459, 5.91], [10.147, 2.132, 8.032], [1.637, 6.612, 11.48], [3.459, 3.435, 9.144], [3.798, 1.894, 8.749], [6.627, 1.776, 13.249], [1.562, 8.224, 11.461], [9.409, 6.725, 13.531], [9.628, 0.838, 22.424], [5.704, 9.674, 23.125], [5.229, 5.768, 20.687], [4.43, 2.532, 24.323], [5.903, 5.995, 22.812], [8.78, 8.698, 19.137], [9.795, 7.814, 21.975], [3.506, 4.495, 20.478], [1.53, 8.588, 17.971], [10.615, 6.155, 20.53], [1.896, 4.652, 18.97], [3.324, 7.557, 24.069], [8.327, 7.403, 16.658], [1.536, 4.208, 22.63], [5.797, 2.461, 22.782], [8.258, 0.795, 23.961], [0.866, 6.204, 22.612], [5.042, 0.645, 16.106], [7.088, 9.804, 15.738], [6.487, 0.529, 20.053], [3.084, 4.21, 23.932], [3.885, 9.512, 24.518], [9.329, 3.572, 22.062], [7.601, 6.678, 21.713], [0.465, 2.406, 22.889], [1.862, 2.606, 18.747], [6.503, 7.943, 23.614], [7.352, 5.782, 24.31], [4.29, 4.115, 22.287], [6.818, 4.18, 22.406], [4.543, 7.862, 16.688], [9.218, 9.316, 23.923], [1.629, 8.152, 23.16], [1.581, 6.603, 19.142], [8.338, 1.506, 20.154], [0.758, 9.201, 16.192], [7.881, 3.422, 20.622], [8.479, 7.416, 23.484], [3.03, 0.935, 18.103], [9.626, 2.464, 24.442], [7.568, 0.224, 18.324], [1.953, 2.54, 24.495], [2.054, 5.966, 24.374], [1.608, 0.549, 22.954], [1.648, 2.715, 16.632], [8.778, 6.811, 20.033], [2.638, 9.931, 16.078], [2.471, 6.125, 21.046], [10.715, 9.645, 22.361], [4.357, 7.585, 22.411], [10.863, 9.94, 20.433], [3.083, 1.503, 16.082], [6.641, -0.148, 24.7], [5.176, 7.703, 20.234], [6.161, 9.303, 21.115], [6.697, 7.31, 18.998], [5.124, 5.462, 17.02], [3.44, 9.375, 17.901], [9.644, 0.178, 19.073], [2.563, 2.691, 20.593], [8.39, 4.108, 23.808], [3.43, 7.819, 19.307], [6.921, 0.733, 22.396], [9.492, 5.146, 16.188], [8.3, 4.872, 19.493], [7.151, 2.547, 24.291], [9.782, 5.841, 23.82], [4.307, 0.735, 22.447], [4.509, 5.823, 24.332], [7.237, 8.782, 17.756], [3.183, 0.931, 24.093], [5.994, 2.423, 20.618], [8.001, 1.811, 12.421], [3.852, 6.061, 14.986], [4.246, 3.723, 18.624], [10.04, -0.079, 17.063], [2.068, 0.146, 12.048], [5.081, 3.86, 17.352], [1.308, 0.442, 13.387], [10.529, 2.006, 18.871], [0.803, 9.708, 14.095], [2.215, 1.292, 14.241], [0.236, 5.828, 11.592], [4.007, 6.452, 16.5], [2.663, 6.2, 17.103], [9.613, 6.563, 16.68], [10.132, 6.555, 18.155], [5.811, 0.364, 13.703], [6.237, 0.422, 15.23], [8.871, 2.789, 16.813], [9.72, 4.184, 13.174], [7.16, 9.875, 9.76], [5.339, 9.632, 18.743], [1.344, 4.557, 14.697], [10.705, 7.299, 15.857], [6.49, 3.414, 17.528], [9.479, 5.564, 12.628]]}, "run_times": ["melt and quench of 2 cells with the learned potential PET-MAD, 64 runs (169 atoms): 2,009 to 7,471 s each on 4 vCPUs (AMD EPYC, Intel Xeon).", "r²SCAN relaxation, 128 runs (169 atoms): 152 to 1,384 s each on 16 vCPUs (AMD EPYC, Intel Xeon).", "HSE06 single point, 4 runs (169 atoms): 619 to 763 s each on 16 vCPUs (AMD EPYC)."]}